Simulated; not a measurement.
{"formula": "Sc2ZrCu3Al3", "space_group": "Amm2", "property": "optical response and colour of a metal", "method": {"name": "r²SCAN", "program": "dft", "known_error": "In our tests on 21 metals, its reflectance near 633 nm missed the measured one by 4 percentage points in the median, but by 19 to 28 in copper, TiN and AuAl₂, and in an earlier test by 38 in VN."}, "notes": ["The spectrum is that of independent particles, without local fields or spin–orbit coupling. The free electrons' damping isn't calculated, but taken as 0.1 eV. The transitions between bands are smeared by 0.1 eV, and their lifetimes, which would smooth peaks and dips, are left out.", "A reflectance is a flat surface's at normal incidence, and the colour is that of its mirror reflection in daylight. They and ε are means over polarisations. The film is free-standing and has that mean ε, and the sunlight is AM1.5G. The sphere is far smaller than the wavelength, and a value for a range is a mean over photon energy.", "r²SCAN puts the filled d bands of Cu too high, so any transitions from them begin too low, in a true metal by some tenths of an eV.", "The lowest plasmon is taken as the first energy at which ε₁ rises through zero with an ε₂ under 2, or under 5 if that zero is sharp. The strongest peak of energy loss can lie far higher. Over 8 eV ε₁ often grazes zero, so the plasmon can be many eV wide, and another zero could have counted. Its energy hasn't been tested against measurement."], "structure": {"cell": {"a": 3.816, "b": 11.669, "c": 6.681}, "sites": [["Sc", "4d", 0, 0.2071, 0], ["Zr", "2a", 0, 0, 0.3781], ["Cu", "2a", 0, 0, 0.7956], ["Cu", "4e", 0.5, 0.1675, 0.293], ["Al", "2b", 0.5, 0, 0.0398], ["Al", "4e", 0.5, 0.1209, 0.6696]], "relaxed_in": "r²SCAN", "starting_structure": "a calculated one from the Open Quantum Materials Database"}, "values": {"unscreened_plasma_energy_of_free_electrons_eV": 3.18, "least_unscreened_plasma_energy_over_polarisations_eV": 2.33, "polarisation_of_plasmon_and_onset": "along a", "lowest_plasmon_eV": 14.92, "interband_onset_eV": null, "reflectance_percent": {"450 nm": 57, "550 nm": 54, "633 nm": 55, "650 nm": 55}, "permittivity_at_633_nm": {"ε1": -0.05, "ε2": 22}, "interband_ε2": {"0.5 eV": 48, "0.75 eV": 46, "1 eV": 36, "1.25 eV": 34, "1.5 eV": 27, "2 eV": 21, "3 eV": 11, "5 eV": 12}, "plasmonic_quality_−ε1/ε2_at_633_nm": 0.0, "colour_CIELAB": {"L*": 79, "a*": 1, "b*": -2, "C*": 2}, "sunlight_absorbed_by_an_opaque_piece_percent": 42, "daylight_through_a_10_nm_film_percent": 22, "width_of_hyperbolic_range_eV": 0.0, "absorption_of_a_small_sphere_in_water_um2_per_um3": {"400 to 700 nm": 16, "700 to 1350 nm": 5.0}, "mean_interband_ε2_from_800_to_2500_nm": 38}, "ground_state": {"method": "r²SCAN", "program": "dft", "energy_above_hull_meV_per_atom": 1, "magnetic_order": "none"}, "notes_on_the_results": {"notes": ["The free electrons' plasma energy is 3.18 eV (4.3 along a, 2.6 along b and 2.3 along c). The plasmon is given for light polarised along a, where the crystal conducts best. That polarisation's ε₁ first rises through zero at 1.66 eV, but with an ε₂ of 20 that is too damped to count as a plasmon. The lowest zero that is sharp, or has little loss, is the plasmon at 14.92 eV.", "Up to 8 eV, the mean ε₂ of the transitions between bands has a local peak of 12 at 5.0 eV. For light polarised along a, the ε₂ of the transitions between bands is already over 1 at 0.3 eV, the lowest energy that is looked at, so no onset is given. A clear window, in which it stays under 1 just above the plasmon, is looked for only where the plasmon lies under 5 eV.", "At 633 nm, by axis, ε is −1.8 + 20i along a, 0.89 + 23i along b and 0.80 + 22i along c.", "Between 0.5 and 5 eV, a small sphere of it in water absorbs with its most prominent peak at 4.04 eV, where its cross-section for each volume is 48 μm² per μm³ and ε is −0.10 + 7.0i for the polarisation that absorbs most. The sphere's plasmon needs ε₁ near −3.5 and a small ε₂.", "From 0.3 eV, the lowest energy that is looked at, to 1.45 eV, ε₁ is negative for one polarisation and positive for another, and that is the widest of several such stretches. But to count as hyperbolic it has to be larger in size than ε₂ in both, and no such range is 0.05 eV wide. Within that stretch it comes nearest at 0.54 eV, where ε is −40 + 62i along a, 4.7 + 43i along b and 35 + 54i along c."]}, "run_times": {"this_property": ["r²SCAN single point with independent-particle optics (9 atoms, 420 k-points, 210-point k-mesh for the optics, 111 bands, k·p interpolation between the k-points): 72 s on 4 vCPUs (AMD EPYC)."]}}